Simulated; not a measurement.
{"material": "amorphous Al₀.₉Si₀.₁O₁.₅₅ on SiGe", "family": "amorphous insulators on silicon, germanium and other cubic channels", "design": {"channel": "SiGe", "host": "Al", "guest": "Si", "share": 0.1, "nitrogen": 0}, "what": "one periodic stack of amorphous Al₀.₉Si₀.₁O₁.₅₅ and SiGe(001), with two interfaces", "formula": "Al50Ge44O103Si50", "method": "A stack is periodic, with two abrupt interfaces on SiGe(001), and has no native oxide, interlayer, hydrogen or fixed charge. The insulator has just enough extra anions to take the electrons of the faces' cut bonds. The channel is an unstrained, ordered cell of eight atoms, and not a random alloy. The insulator was melted and quenched between the faces by the learned potential PET-MAD, with every mass set to 25 u, under restraints that keep the channel whole, its back bonds free of anions, the anions apart and the film unpolarised. Then r²SCAN relaxed it for up to about eight steps at one k-point, with the channel's inner planes held, and lined up the two sides by the potentials at their atoms. The insulator's edges are medians over 6 cells of the glass alone, which PET-MAD quenched and r²SCAN relaxed. They are from PBE0 with 1/ε∞ of exact exchange, in one snapshot of PET-MAD's zero-point and 300 K vibrations. The channel's edges are HSE06's at r²SCAN's lattice, with the valence edge raised as spin–orbit coupling raises r²SCAN's. The code is our DFT code, but for the channel's lattice and spin–orbit shift and the glass's ε∞, which are VASP's.", "check_against_measurements": {"summary": "This method failed its check, against internal photoemission from one group on 12 channels and photoemission from seven groups on silicon. Between channels, a change in the insulator's conduction edge over the channel's valence edge was 0.68 eV off (root mean square), where 0.5 was allowed and predicting no change gives 0.70. A change of insulator was 0.69 eV off for electrons, against 0.64, and 0.87 for holes, against 0.92. Without silica, both were about twice as far off as predicting no change. Against internal photoemission, the conduction edges of insulators other than silica lay 0.5 eV too low on silicon, on average, and 0.5 eV too high on germanium. Barriers for holes were 0.7 eV too high on average, and Al₂O₃'s and HfO₂'s on silicon 0.9 to 2.3 eV too high. Nine of the alloy channels weren't compared, SiGe among them. The channel's gap, which the barrier for electrons subtracts, is unchecked, as are the density, the permittivity and the bonds.", "properties": {}}, "caveats": ["The potential feels no long-range field, and it sets where the ions near the interface end up, and so the interface's dipole. Melting eight pairs again in r²SCAN moved their mean barriers by up to 0.7 eV, and the standard errors leave that out.", "A stack has a gap if r²SCAN gives it over 0.3 eV at its one k-point. The others are averaged in, and the mean is unsound if they are the majority.", "By our own rule, a cell is partly crystallised if its cations' strongest Bragg peak is over half a perfect crystal's. Glassy ones have 0.15 to 0.4 of it, and some lie between.", "The hybrid's gaps of these glasses can miss those of real films by about 2 eV either way. Silica's is 9.9 eV against a measured 8.9 (Afanas'ev and Stesmans, 2000)."], "this_stack": {"electron_barrier_ev": 1.47, "hole_barrier_ev": 5.153, "r2scan_gap_at_one_k_point_ev": 1.142}, "mean_of_all_stacks": {"electron_barrier_ev": 2.174, "hole_barrier_ev": 4.445, "percent_with_a_gap": 80.0}, "partly_crystallised": false, "strongest_bragg_peak_of_the_cations": 0.346, "mean_atom_of_the_channel_faces": {"bonds_to_insulator_anions": 2.125, "bonds_to_insulator_cations": 0.062, "bonds_along_the_face": 0.0, "share_with_under_four_bonds": 0.0}, "largest_force_left_ev_angstrom": 0.041, "quench_ps": 13.8, "structure_from_learned_potential": {"lattice_angstrom": [[11.106, 0.0, 0.0], [0.0, 11.106, 0.0], [0.0, 0.0, 30.776]], "sites_fractional": [["Si", 0.986, 0.9917, 0.4491], ["Ge", 0.2804, 0.2735, 0.4468], ["Si", 0.0369, 0.5216, 0.4459], ["Ge", 0.2339, 0.7482, 0.4514], ["Si", 0.5235, 0.0165, 0.4534], ["Ge", 0.7386, 0.226, 0.4526], ["Si", 0.4798, 0.4871, 0.452], ["Ge", 0.7738, 0.7897, 0.4507], ["Si", 0.129, 0.3761, 0.4032], ["Ge", 0.391, 0.1235, 0.4059], ["Si", 0.1205, 0.8822, 0.4052], ["Ge", 0.3843, 0.6337, 0.4078], ["Si", 0.624, 0.3786, 0.41], ["Ge", 0.8817, 0.1269, 0.4041], ["Si", 0.624, 0.8833, 0.4051], ["Ge", 0.8831, 0.6315, 0.4085], ["Si", 0.0054, 0.2519, 0.3605], ["Ge", 0.2507, 0.0053, 0.362], ["Si", 0.004, 0.7521, 0.3607], ["Ge", 0.2537, 0.5076, 0.3609], ["Si", 0.509, 0.2535, 0.3614], ["Ge", 0.7482, 0.0044, 0.3598], ["Si", 0.5073, 0.7529, 0.3616], ["Ge", 0.7497, 0.5042, 0.3641], ["Si", 0.1223, 0.125, 0.3158], ["Ge", 0.3778, 0.375, 0.3158], ["Si", 0.1223, 0.625, 0.3158], ["Ge", 0.3778, 0.875, 0.3158], ["Si", 0.6223, 0.125, 0.3158], ["Ge", 0.8778, 0.375, 0.3158], ["Si", 0.6223, 0.625, 0.3158], ["Ge", 0.8778, 0.875, 0.3158], ["Si", 0.0027, 0.0, 0.2707], ["Ge", 0.2472, 0.25, 0.2707], ["Si", 0.0027, 0.5, 0.2707], ["Ge", 0.2472, 0.75, 0.2707], ["Si", 0.5027, 0.0, 0.2707], ["Ge", 0.7472, 0.25, 0.2707], ["Si", 0.5027, 0.5, 0.2707], ["Ge", 0.7472, 0.75, 0.2707], ["Si", 0.1223, 0.375, 0.2255], ["Ge", 0.3778, 0.125, 0.2255], ["Si", 0.1223, 0.875, 0.2255], ["Ge", 0.3778, 0.625, 0.2255], ["Si", 0.6223, 0.375, 0.2255], ["Ge", 0.8778, 0.125, 0.2255], ["Si", 0.6223, 0.875, 0.2255], ["Ge", 0.8778, 0.625, 0.2255], ["Si", 0.0027, 0.25, 0.1804], ["Ge", 0.2472, 0.0, 0.1804], ["Si", 0.0027, 0.75, 0.1804], ["Ge", 0.2472, 0.5, 0.1804], ["Si", 0.5027, 0.25, 0.1804], ["Ge", 0.7472, 0.0, 0.1804], ["Si", 0.5027, 0.75, 0.1804], ["Ge", 0.7472, 0.5, 0.1804], ["Si", 0.1223, 0.125, 0.1353], ["Ge", 0.3778, 0.375, 0.1353], ["Si", 0.1223, 0.625, 0.1353], ["Ge", 0.3778, 0.875, 0.1353], ["Si", 0.6223, 0.125, 0.1353], ["Ge", 0.8778, 0.375, 0.1353], ["Si", 0.6223, 0.625, 0.1353], ["Ge", 0.8778, 0.875, 0.1353], ["Si", 0.0055, 0.0009, 0.0921], ["Ge", 0.2432, 0.2485, 0.0893], ["Si", 0.0065, 0.4945, 0.0856], ["Ge", 0.2546, 0.7387, 0.0878], ["Si", 0.5134, 0.9927, 0.0912], ["Ge", 0.7432, 0.254, 0.0887], ["Si", 0.5027, 0.5007, 0.0872], ["Ge", 0.7449, 0.7505, 0.0893], ["Si", 0.1183, 0.3562, 0.037], ["Ge", 0.3862, 0.1206, 0.0517], ["Si", 0.1184, 0.8685, 0.0487], ["Ge", 0.3936, 0.6285, 0.0362], ["Si", 0.616, 0.3721, 0.039], ["Ge", 0.8808, 0.1255, 0.0496], ["Si", 0.6091, 0.8588, 0.0414], ["Ge", 0.8821, 0.6337, 0.0431], ["Si", 0.9764, 0.2289, 0.9913], ["Ge", 0.2695, 0.9758, 0.0104], ["Si", 0.9878, 0.7793, 0.9988], ["Ge", 0.2823, 0.46, 0.9975], ["Si", 0.4796, 0.2386, 0.9967], ["Ge", 0.7717, 0.9748, 0.0085], ["Si", 0.4945, 0.759, 0.9725], ["Ge", 0.7205, 0.5431, 0.9994], ["O", 0.3752, 0.3418, 0.6971], ["O", 0.2333, 0.2766, 0.796], ["O", 0.7045, 0.2657, 0.8265], ["Al", 0.6768, 0.6194, 0.6241], ["O", 0.1406, 0.6179, 0.4549], ["Al", 0.3057, 0.0773, 0.5979], ["O", 0.92, 0.9139, 0.7511], ["O", 0.5995, 0.3991, 0.6937], ["O", 0.0129, 0.1214, 0.9581], ["Al", 0.8569, 0.2357, 0.8453], ["Al", 0.2325, 0.8248, 0.5591], ["O", 0.0826, 0.8539, 0.5836], ["O", 0.3865, 0.3397, 0.9789], ["Al", 0.7666, 0.0909, 0.5498], ["O", 0.8864, 0.4388, 0.5693], ["Al", 0.2321, 0.3474, 0.7424], ["O", 0.4265, 0.8046, 0.6659], ["O", 0.4618, 0.9663, 0.4965], ["O", 0.0483, 0.0734, 0.487], ["O", 0.3805, 0.388, 0.4669], ["O", 0.9011, 0.0304, 0.564], ["O", 0.7639, 0.0514, 0.957], ["O", 0.2944, 0.7086, 0.5948], ["O", 0.4751, 0.6058, 0.7136], ["O", 0.8282, 0.2673, 0.6759], ["O", 0.5977, 0.5222, 0.7847], ["O", 0.3566, 0.0123, 0.8914], ["O", 0.1547, 0.1613, 0.8732], ["Si", 0.6453, 0.5346, 0.528], ["Al", 0.4603, 0.0202, 0.8475], ["Al", 0.3185, 0.5931, 0.9079], ["O", 0.4911, 0.8558, 0.7457], ["O", 0.1309, 0.7789, 0.8039], ["Al", 0.0293, 0.0067, 0.5915], ["O", 0.7099, 0.21, 0.5854], ["Al", 0.7381, 0.5743, 0.7729], ["Al", 0.5164, 0.2474, 0.7038], ["O", 0.6725, 0.7472, 0.6619], ["O", 0.2736, 0.0103, 0.652], ["O", 0.5255, 0.0915, 0.8016], ["O", 0.3685, 0.6791, 0.7971], ["O", 0.178, 0.7375, 0.6738], ["Al", 0.1187, 0.1959, 0.8217], ["O", 0.4681, 0.3566, 0.6214], ["O", 0.9954, 0.5581, 0.6784], ["Al", 0.3208, 0.3471, 0.6404], ["O", 0.8804, 0.3876, 0.8756], ["O", 0.2222, 0.7113, 0.8842], ["O", 0.8929, 0.8835, 0.9809], ["O", 0.6731, 0.6323, 0.5665], ["O", 0.597, 0.0439, 0.8837], ["O", 0.8853, 0.3255, 0.9699], ["Al", 0.6845, 0.1352, 0.7915], ["O", 0.8689, 0.5584, 0.8071], ["Al", 0.4928, 0.9676, 0.5532], ["Al", 0.963, 0.7444, 0.5885], ["O", 0.844, 0.7884, 0.8152], ["Al", 0.4534, 0.5596, 0.769], ["Al", 0.4363, 0.8207, 0.8001], ["O", 0.6279, 0.1144, 0.4652], ["O", 0.5524, 0.8734, 0.9388], ["O", 0.2482, 0.2337, 0.6127], ["O", 0.683, 0.9756, 0.7646], ["Al", 0.9996, 0.2186, 0.6802], ["O", 0.629, 0.4053, 0.5512], ["O", 0.3324, 0.9404, 0.8083], ["O", 0.4212, 0.1102, 0.7196], ["O", 0.3768, 0.8738, 0.9789], ["Al", 0.282, 0.8627, 0.6793], ["O", 0.5879, 0.1776, 0.6581], ["Al", 0.5961, 0.3502, 0.862], ["Al", 0.6862, 0.8101, 0.5527], ["O", 0.7005, 0.7617, 0.4992], ["Si", 0.8341, 0.7807, 0.8687], ["Si", 0.9474, 0.0511, 0.766], ["O", 0.2345, 0.7909, 0.5056], ["O", 0.7855, 0.5091, 0.6417], ["O", 0.1599, 0.0736, 0.5636], ["Al", 0.1964, 0.0506, 0.9084], ["Si", 0.979, 0.5165, 0.7291], ["O", 0.7537, 0.5177, 0.942], ["Al", 0.5532, 0.7479, 0.7055], ["O", 0.8495, 0.1079, 0.8009], ["O", 0.0628, 0.7281, 0.9585], ["O", 0.5192, 0.5964, 0.6301], ["Al", 0.2269, 0.6432, 0.8298], ["O", 0.3377, 0.9348, 0.573], ["Al", 0.4461, 0.736, 0.6134], ["Al", 0.7896, 0.8546, 0.6482], ["O", 0.0856, 0.5592, 0.8242], ["O", 0.3423, 0.4478, 0.7714], ["O", 0.9377, 0.7972, 0.6557], ["Al", 0.7551, 0.4062, 0.6862], ["Al", 0.3383, 0.3779, 0.8258], ["O", 0.6445, 0.1773, 0.7347], ["Al", 0.4731, 0.4875, 0.6708], ["Al", 0.0902, 0.7798, 0.9064], ["Al", 0.0904, 0.2431, 0.6019], ["O", 0.7921, 0.2246, 0.51], ["O", 0.8068, 0.8042, 0.5928], ["O", 0.7039, 0.7248, 0.8847], ["O", 0.2413, 0.5152, 0.9468], ["Al", 0.6818, 0.1371, 0.9189], ["O", 0.4533, 0.6648, 0.9281], ["O", 0.0291, 0.3487, 0.6391], ["O", 0.2262, 0.9408, 0.7275], ["O", 0.5361, 0.5575, 0.4944], ["O", 0.9658, 0.7201, 0.8744], ["O", 0.952, 0.1353, 0.7245], ["O", 0.66, 0.9768, 0.5483], ["Al", 0.5557, 0.2287, 0.6051], ["O", 0.5912, 0.4994, 0.8765], ["O", 0.7069, 0.7202, 0.7464], ["O", 0.7735, 0.5146, 0.5017], ["O", 0.4552, 0.2997, 0.8473], ["O", 0.2843, 0.4996, 0.6465], ["O", 0.8856, 0.9002, 0.4685], ["O", 0.1745, 0.2193, 0.7063], ["Al", 0.805, 0.3755, 0.925], ["O", 0.2675, 0.061, 0.9606], ["Al", 0.5277, 0.0171, 0.7505], ["Al", 0.1884, 0.9206, 0.7854], ["O", 0.6256, 0.6661, 0.9726], ["Al", 0.6248, 0.6031, 0.915], ["O", 0.9956, 0.4673, 0.4929], ["O", 0.5354, 0.8167, 0.5767], ["O", 0.307, 0.5138, 0.8562], ["Al", 0.9888, 0.6881, 0.8079], ["O", 0.2377, 0.2114, 0.498], ["O", 0.0719, 0.9405, 0.9066], ["Si", 0.1193, 0.1591, 0.5207], ["O", 0.0532, 0.6078, 0.6062], ["O", 0.8436, 0.1426, 0.8912], ["O", 0.083, 0.4236, 0.7403], ["O", 0.522, 0.1333, 0.9605], ["O", 0.994, 0.6609, 0.7459], ["O", 0.6688, 0.2937, 0.913], ["O", 0.0314, 0.1194, 0.6339], ["Al", 0.0253, 0.7171, 0.6911], ["Al", 0.7285, 0.1388, 0.683], ["O", 0.5315, 0.8641, 0.8427], ["O", 0.0838, 0.0513, 0.7916], ["O", 0.832, 0.4785, 0.7314], ["Al", 0.9516, 0.4864, 0.6252], ["Al", 0.968, 0.4508, 0.8336], ["Al", 0.7785, 0.8526, 0.7669], ["Al", 0.7661, 0.3307, 0.5531], ["Al", 0.2669, 0.0889, 0.7036], ["Al", 0.432, 0.0, 0.9427], ["O", 0.4604, 0.1156, 0.582], ["O", 0.8118, 0.9108, 0.8906], ["O", 0.9329, 0.6661, 0.5395], ["O", 0.7624, 0.9951, 0.6673], ["Al", 0.2005, 0.624, 0.6301], ["O", 0.9919, 0.2947, 0.8171], ["Si", 0.9041, 0.5318, 0.5262], ["Al", 0.9145, 0.0251, 0.9245], ["Al", 0.6337, 0.884, 0.889], ["O", 0.0472, 0.2603, 0.5479]]}, "structure_after_r2scan": {"lattice_angstrom": [[11.106, 0.0, 0.0], [0.0, 11.106, 0.0], [0.0, 0.0, 30.776]], "sites_fractional": [["Si", 0.9815, 0.9915, 0.4489], ["Ge", 0.2771, 0.2756, 0.4478], ["Si", 0.0336, 0.5208, 0.4469], ["Ge", 0.2275, 0.7446, 0.4519], ["Si", 0.5186, 0.0154, 0.4536], ["Ge", 0.7308, 0.2252, 0.4522], ["Si", 0.4757, 0.4868, 0.4524], ["Ge", 0.7712, 0.7901, 0.4518], ["Si", 0.126, 0.3754, 0.4042], ["Ge", 0.3856, 0.1248, 0.407], ["Si", 0.118, 0.8801, 0.406], ["Ge", 0.3809, 0.6349, 0.4086], ["Si", 0.6199, 0.3787, 0.4102], ["Ge", 0.8777, 0.1287, 0.4046], ["Si", 0.6218, 0.8814, 0.4063], ["Ge", 0.8803, 0.632, 0.4098], ["Si", 0.0039, 0.2514, 0.3603], ["Ge", 0.2487, 0.0032, 0.3621], ["Si", 0.002, 0.7508, 0.3609], ["Ge", 0.2522, 0.5062, 0.3612], ["Si", 0.5061, 0.2514, 0.3614], ["Ge", 0.7463, 0.0025, 0.36], ["Si", 0.5057, 0.7522, 0.3614], ["Ge", 0.749, 0.5031, 0.364], ["Si", 0.1223, 0.125, 0.3158], ["Ge", 0.3778, 0.375, 0.3158], ["Si", 0.1223, 0.625, 0.3158], ["Ge", 0.3778, 0.875, 0.3158], ["Si", 0.6223, 0.125, 0.3158], ["Ge", 0.8778, 0.375, 0.3158], ["Si", 0.6223, 0.625, 0.3158], ["Ge", 0.8778, 0.875, 0.3158], ["Si", 0.0027, 0.0, 0.2707], ["Ge", 0.2472, 0.25, 0.2707], ["Si", 0.0027, 0.5, 0.2707], ["Ge", 0.2472, 0.75, 0.2707], ["Si", 0.5027, 0.0, 0.2707], ["Ge", 0.7472, 0.25, 0.2707], ["Si", 0.5027, 0.5, 0.2707], ["Ge", 0.7472, 0.75, 0.2707], ["Si", 0.1223, 0.375, 0.2255], ["Ge", 0.3778, 0.125, 0.2255], ["Si", 0.1223, 0.875, 0.2255], ["Ge", 0.3778, 0.625, 0.2255], ["Si", 0.6223, 0.375, 0.2255], ["Ge", 0.8778, 0.125, 0.2255], ["Si", 0.6223, 0.875, 0.2255], ["Ge", 0.8778, 0.625, 0.2255], ["Si", 0.0027, 0.25, 0.1804], ["Ge", 0.2472, 0.0, 0.1804], ["Si", 0.0027, 0.75, 0.1804], ["Ge", 0.2472, 0.5, 0.1804], ["Si", 0.5027, 0.25, 0.1804], ["Ge", 0.7472, 0.0, 0.1804], ["Si", 0.5027, 0.75, 0.1804], ["Ge", 0.7472, 0.5, 0.1804], ["Si", 0.1223, 0.125, 0.1353], ["Ge", 0.3778, 0.375, 0.1353], ["Si", 0.1223, 0.625, 0.1353], ["Ge", 0.3778, 0.875, 0.1353], ["Si", 0.6223, 0.125, 0.1353], ["Ge", 0.8778, 0.375, 0.1353], ["Si", 0.6223, 0.625, 0.1353], ["Ge", 0.8778, 0.875, 0.1353], ["Si", 0.0043, 0.0015, 0.0929], ["Ge", 0.2414, 0.2497, 0.0898], ["Si", 0.0054, 0.4936, 0.0858], ["Ge", 0.2546, 0.7381, 0.0884], ["Si", 0.512, 0.9935, 0.0917], ["Ge", 0.7433, 0.2538, 0.0895], ["Si", 0.5014, 0.5006, 0.0872], ["Ge", 0.7443, 0.7502, 0.0895], ["Si", 0.1152, 0.354, 0.0365], ["Ge", 0.3827, 0.1199, 0.0526], ["Si", 0.1161, 0.8672, 0.05], ["Ge", 0.3879, 0.6245, 0.0361], ["Si", 0.6137, 0.3682, 0.0395], ["Ge", 0.8792, 0.1245, 0.0499], ["Si", 0.6073, 0.859, 0.0413], ["Ge", 0.88, 0.631, 0.0431], ["Si", 0.9743, 0.2262, 0.9921], ["Ge", 0.2666, 0.9737, 0.0123], ["Si", 0.9853, 0.7783, 0.0004], ["Ge", 0.2782, 0.4565, 0.9984], ["Si", 0.4749, 0.2364, 0.9976], ["Ge", 0.7695, 0.974, 0.0102], ["Si", 0.4929, 0.7572, 0.9774], ["Ge", 0.717, 0.5392, 0.0012], ["O", 0.3686, 0.3362, 0.6985], ["O", 0.2273, 0.2706, 0.7978], ["O", 0.6973, 0.2585, 0.8278], ["Al", 0.6676, 0.6123, 0.6252], ["O", 0.1393, 0.612, 0.4597], ["Al", 0.2966, 0.072, 0.5992], ["O", 0.9147, 0.9068, 0.7536], ["O", 0.5926, 0.3925, 0.6951], ["O", 0.0104, 0.1186, 0.9586], ["Al", 0.8504, 0.2304, 0.8466], ["Al", 0.224, 0.8208, 0.5596], ["O", 0.0728, 0.8514, 0.5839], ["O", 0.3822, 0.3366, 0.9793], ["Al", 0.7554, 0.0921, 0.5486], ["O", 0.8793, 0.4357, 0.5704], ["Al", 0.225, 0.3405, 0.744], ["O", 0.4174, 0.7977, 0.6667], ["O", 0.4557, 0.9665, 0.4969], ["O", 0.0459, 0.0737, 0.4865], ["O", 0.3763, 0.3898, 0.4689], ["O", 0.8918, 0.036, 0.5627], ["O", 0.7612, 0.0496, 0.9584], ["O", 0.2851, 0.7043, 0.5957], ["O", 0.469, 0.5987, 0.7146], ["O", 0.8199, 0.2595, 0.6778], ["O", 0.5913, 0.517, 0.7863], ["O", 0.3523, 0.0079, 0.8929], ["O", 0.1503, 0.1556, 0.8747], ["Si", 0.6389, 0.537, 0.5291], ["Al", 0.4554, 0.0132, 0.8489], ["Al", 0.3172, 0.5901, 0.9091], ["O", 0.4857, 0.8492, 0.7469], ["O", 0.1241, 0.7728, 0.8055], ["Al", 0.0184, 0.004, 0.5898], ["O", 0.6982, 0.2094, 0.5851], ["Al", 0.732, 0.5681, 0.774], ["Al", 0.5092, 0.2415, 0.7051], ["O", 0.6635, 0.7409, 0.6626], ["O", 0.2665, 0.0051, 0.6536], ["O", 0.5186, 0.0844, 0.8029], ["O", 0.3618, 0.6727, 0.798], ["O", 0.1694, 0.7318, 0.6748], ["Al", 0.1131, 0.1897, 0.8234], ["O", 0.4597, 0.351, 0.6235], ["O", 0.9879, 0.5498, 0.6801], ["Al", 0.3115, 0.3414, 0.6421], ["O", 0.8715, 0.3829, 0.8765], ["O", 0.2183, 0.7068, 0.8855], ["O", 0.8913, 0.8834, 0.9822], ["O", 0.6674, 0.6336, 0.5682], ["O", 0.593, 0.0372, 0.8848], ["O", 0.8816, 0.3213, 0.9705], ["Al", 0.6781, 0.128, 0.7928], ["O", 0.8639, 0.5513, 0.808], ["Al", 0.4834, 0.9644, 0.5537], ["Al", 0.9544, 0.7405, 0.5898], ["O", 0.8375, 0.7811, 0.8172], ["Al", 0.4472, 0.5531, 0.77], ["Al", 0.4304, 0.8138, 0.8015], ["O", 0.6249, 0.1108, 0.467], ["O", 0.548, 0.8699, 0.941], ["O", 0.2398, 0.2274, 0.6144], ["O", 0.6775, 0.9689, 0.7671], ["Al", 0.9902, 0.2104, 0.6802], ["O", 0.6201, 0.4105, 0.554], ["O", 0.3261, 0.9329, 0.8096], ["O", 0.4148, 0.1042, 0.7212], ["O", 0.3726, 0.871, 0.9814], ["Al", 0.2729, 0.8573, 0.6801], ["O", 0.58, 0.1714, 0.6592], ["Al", 0.5894, 0.3446, 0.8637], ["Al", 0.6797, 0.8109, 0.5537], ["O", 0.6991, 0.7599, 0.5009], ["Si", 0.8283, 0.7741, 0.8707], ["Si", 0.9423, 0.0448, 0.767], ["O", 0.2317, 0.7907, 0.506], ["O", 0.7778, 0.5032, 0.6431], ["O", 0.1522, 0.0707, 0.5638], ["Al", 0.1912, 0.0462, 0.9103], ["Si", 0.9719, 0.5093, 0.7309], ["O", 0.746, 0.5126, 0.9436], ["Al", 0.5426, 0.7422, 0.7055], ["O", 0.8443, 0.1042, 0.8014], ["O", 0.0591, 0.725, 0.9602], ["O", 0.5101, 0.5908, 0.6308], ["Al", 0.221, 0.6374, 0.8314], ["O", 0.329, 0.9302, 0.5742], ["Al", 0.4376, 0.7315, 0.6137], ["Al", 0.7818, 0.8484, 0.6496], ["O", 0.0797, 0.5537, 0.8263], ["O", 0.3359, 0.4417, 0.7728], ["O", 0.9278, 0.7865, 0.657], ["Al", 0.7479, 0.3993, 0.6874], ["Al", 0.3322, 0.3728, 0.8273], ["O", 0.6374, 0.1703, 0.736], ["Al", 0.4667, 0.4797, 0.6713], ["Al", 0.0861, 0.7743, 0.9078], ["Al", 0.0827, 0.238, 0.6021], ["O", 0.7819, 0.2271, 0.5102], ["O", 0.8015, 0.8074, 0.5935], ["O", 0.6977, 0.7188, 0.8868], ["O", 0.2381, 0.5123, 0.9475], ["Al", 0.6795, 0.1305, 0.9193], ["O", 0.4516, 0.6613, 0.9302], ["O", 0.0191, 0.3413, 0.64], ["O", 0.2199, 0.9344, 0.729], ["O", 0.5315, 0.5586, 0.4949], ["O", 0.9604, 0.7142, 0.8765], ["O", 0.9491, 0.1259, 0.7249], ["O", 0.6509, 0.9756, 0.5496], ["Al", 0.5465, 0.2232, 0.6065], ["O", 0.5829, 0.4929, 0.8793], ["O", 0.7036, 0.7128, 0.7479], ["O", 0.7666, 0.5103, 0.5035], ["O", 0.4489, 0.294, 0.8486], ["O", 0.2743, 0.4937, 0.6475], ["O", 0.8813, 0.902, 0.4697], ["O", 0.169, 0.2135, 0.708], ["Al", 0.7982, 0.3715, 0.9265], ["O", 0.2632, 0.0563, 0.962], ["Al", 0.5219, 0.0106, 0.7517], ["Al", 0.1819, 0.9138, 0.7867], ["O", 0.6222, 0.6613, 0.9755], ["Al", 0.6154, 0.5988, 0.9174], ["O", 0.9883, 0.4638, 0.4933], ["O", 0.5272, 0.814, 0.5777], ["O", 0.3025, 0.5093, 0.8575], ["Al", 0.9828, 0.6817, 0.8092], ["O", 0.2366, 0.2106, 0.4992], ["O", 0.068, 0.935, 0.9079], ["Si", 0.1164, 0.1582, 0.5205], ["O", 0.0444, 0.6036, 0.608], ["O", 0.8396, 0.1349, 0.8917], ["O", 0.0772, 0.4181, 0.7424], ["O", 0.5166, 0.13, 0.9617], ["O", 0.988, 0.6537, 0.7473], ["O", 0.6644, 0.2868, 0.914], ["O", 0.0227, 0.1132, 0.6336], ["Al", 0.0174, 0.7092, 0.6924], ["Al", 0.7193, 0.1316, 0.6844], ["O", 0.5249, 0.8572, 0.8444], ["O", 0.078, 0.0455, 0.7932], ["O", 0.825, 0.471, 0.7327], ["Al", 0.9444, 0.4808, 0.6262], ["Al", 0.9623, 0.4453, 0.8354], ["Al", 0.7727, 0.8453, 0.7686], ["Al", 0.7549, 0.3319, 0.5534], ["Al", 0.2604, 0.0828, 0.7052], ["Al", 0.4271, 0.9957, 0.9445], ["O", 0.4507, 0.111, 0.5835], ["O", 0.8066, 0.9039, 0.8928], ["O", 0.9269, 0.6616, 0.5409], ["O", 0.7538, 0.9871, 0.6703], ["Al", 0.1923, 0.6187, 0.6309], ["O", 0.9867, 0.2888, 0.8194], ["Si", 0.8983, 0.5277, 0.527], ["Al", 0.9105, 0.02, 0.9265], ["Al", 0.6272, 0.877, 0.8909], ["O", 0.0452, 0.2599, 0.548]]}, "definitions": "The barrier for holes is the channel's valence edge less the insulator's, and that for electrons is the insulator's conduction edge less the channel's. By our own rule, the glass's valence edge passes over one filled level for every 20 anions, which in oxides usually puts it 0.2 to 0.7 eV under the highest, and with nitrogen can put it further. Its conduction edge passes over up to as many empty levels that are spread over fewer than ten atoms.", "run_times": ["r²SCAN and HSE06 on the channel's crystal in our DFT code (8 atoms): 40 s on 16 vCPUs (AMD EPYC).", "melt, quench and vibrations of the glass with PET-MAD, 6 runs (125 atoms): 2,697 to 4,099 s each on 4 vCPUs (AMD EPYC).", "r²SCAN relaxation of the glass in our DFT code, 6 runs (125 atoms): 99 to 333 s each on 16 vCPUs (AMD EPYC, Intel Xeon).", "levels of the glass in our DFT code, once with HSE06 and twice with dielectric-dependent PBE0, 6 runs (125 atoms): 133 to 356 s each on 16 vCPUs (AMD EPYC, Intel Xeon).", "melt and quench of the insulator on the channel with PET-MAD, 10 runs (247 atoms): 710 to 1,237 s each on 16 vCPUs (AMD EPYC, Intel Xeon).", "r²SCAN relaxation of the stack in our DFT code, 10 runs (247 atoms): 106 to 240 s each on 16 vCPUs (AMD EPYC)."]}